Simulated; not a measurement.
{"material": "amorphous Al₂O₃", "defect": "F in place of O", "method": "These results are calculated by density functional theory, in the hybrid HSE06 unless a key names another functional. The film is modelled by 6 periodic cells, with no surface, which were chosen from 8 for a low energy and a wide gap. First the learned potential PET-MAD-S 1.6 quenched them from the melt at about 60 K/ps, with springs to keep hot anions from pairing. r²SCAN then aged each by keeping whichever of over 100 local disturbances lowered it, and r²SCAN+rVV10 relaxed it to zero stress. Plain r²SCAN then relaxed its atoms once more. Each site is a random O atom of a cell. The film only relaxes about the defect, and isn't melted or annealed with it, so an impurity that was there during growth may be bonded otherwise. Our plane-wave PAW DFT code relaxed each charge at fixed volume and spin, first in r²SCAN (500 eV) from distorted starts and from the neighbouring charges' structures, and then in HSE06 (450 eV) from the best of those, at the k-point (¼, ¼, ¼), with Γ too for the band edges. Spin–orbit coupling and zero-point motion are left out. Charged cells have Kumagai and Oba's correction, and vertical levels that of Gake et al., both in our own code, with the film's dielectric constants from perturbation theory in r²SCAN, at Γ in one to three of its cells. A carrier that is trapped away from the defect gets a point charge of its own, even in a neutral cell. Where such a neutral has one pair and no spin, the defect's point charge is shifted by the dipole of the ions' moves. With a distant carrier the correction is rough, and can be off by more than the error stated below.", "known_error": "In our tests, mostly on vacancies, H and main-group guests in oxides and nitrides, a site's thermodynamic level in HSE06 moved by 0.05 eV in VASP at the same structures (root mean square), by 0.2 in a cell four times as large, and by 0.2 with 60% more starts, which moved a mean of six sites by 0.1. Most hardly moved, and a few by 1 eV or more. Those starts moved HSE06's vertical levels by 0.4 eV, and formation energies in both HSE06 and r²SCAN by 0.2, apart from two sites in Si₃N₄. Where we compared them, HSE06's gaps of such cells lay from about 1.5 eV under measured ones (SiO₂ and AlN) to about 1 over (Nb₂O₅), so whether a level near an edge is in a real film's gap isn't settled.", "check_against_measurements": "In HSE06, eleven vertical levels in amorphous oxides were 0.9 eV from measured absorption, photoemission and detrapping energies (root mean square), which misses our bar of 0.6, though an absorption also has the attraction that these leave out. The error in a change was 1.2 eV, against 2.1 for predicting none. HSE06's thermodynamic levels in two silicate glasses failed against redox potentials in melts: under 80% of pairs were in order, and changes were worse than predicting none. A melt compensates each charge and these cells don't, and the errors follow the defect's charge, by about 1 eV for each unit.", "definitions": "A level is the Fermi level at which two relaxed charges are equal in energy, whatever barrier lies between them. A vertical level keeps the atoms of its first charge, and has no attraction between electron and hole. Each method's edges are its own highest filled and lowest empty levels of the same cell with nothing added. They can be tail states, and they and the film's own traps can lie on the miscoordinated atoms that a fast quench leaves. U is the level at which a charge gains an electron less that at which it loses one. It is given only at sites where every carrier is on or beside the defect, so its mean needn't be the difference of the mean levels. A carrier counts as spread if under about half of it lies in a sphere of 15 atoms' volume. So small a cell can't hold a shallow, hydrogen-like state. A state with no unpaired electron is spin-restricted. Each method has its own state of each charge, which is the lowest that it found before any correction, except that one with a spread carrier has to be 0.7 eV lower to count, and one with a carrier trapped elsewhere 0.5 eV. Charges that weren't tried can be lower, as the film itself can trap further carriers. A bond is any contact within 0.45 Å of the covalent radii's sum that no third atom bridges at over 80°. But two cations, or two anions, that have two N or O neighbours in common count as bonded only if they share a filled orbital near the gap. Formation energies have the Fermi level at the method's own valence edge, and exchange atoms with F₂ molecules and O₂ molecules. They leave out what the glass itself gained, where undoing the defect shows a gain. An atom's spin or share is that in its Voronoi cell. Where a state lists contacts between the film's cations, two that have an N or O neighbour in common appear only if they share a filled orbital near the gap. A real bond can be missing from that list.", "charges_tried": ["+1", "0", "−1"], "site": "3 of 6", "place_angstrom": [8.98, 8.91, 3.73], "bonds_of_the_O_that_was_there_in_r2scan": "Al at 1.76, Al at 1.80, Al at 1.87 Å", "the_host_cells_atoms_by_number_of_bonds_in_r2scan": {"Al": {"4": 24, "5": 19, "6": 1}, "O": {"2": 4, "3": 59, "4": 3}}, "structure_before_relaxing_made_from_the_r2scan_host": {"lattice_angstrom": [[10.36, -0.039, 0.271], [-0.034, 10.699, -0.003], [0.277, 0.0, 10.578]], "positions_angstrom": {"Al1": [6.64, 3.49, 2.89], "Al2": [4.87, 0.6, 7.61], "Al3": [2.27, 4.06, 1.76], "Al4": [3.29, 3.56, 9.6], "Al5": [0.26, 8.84, 6.88], "Al6": [3.86, 2.22, 3.16], "Al7": [3.17, 7.87, 3.93], "Al8": [5.97, -0.2, 2.23], "Al9": [10.06, 8.43, 10.14], "Al10": [8.07, 2.17, 9.55], "Al11": [4.71, -0.04, 4.65], "Al12": [8.14, 10.13, 8.16], "Al13": [0.46, 6.26, 5.13], "Al14": [3.46, 5.35, 4.43], "Al15": [5.37, 5.02, 0.51], "Al16": [1.55, 4.8, 7.58], "Al17": [7.13, 4.72, 5.48], "Al18": [10.1, 0.79, 10.67], "Al19": [1.89, 7.46, 0.78], "Al20": [8.29, 7.27, 4.02], "Al21": [7.85, 9.95, 4.78], "Al22": [5.95, 6.98, 3.01], "Al23": [2.87, 0.37, 9.79], "Al24": [0.23, 5.87, 2.11], "Al25": [1.54, 1.74, 7.71], "Al26": [4.91, 2.13, 0.48], "Al27": [2.73, 7.64, 8.69], "Al28": [7.89, 6.03, 0.9], "Al29": [6.01, 8.45, 6.64], "Al30": [8.56, 1.35, 2.71], "Al31": [9.77, 3.57, 4.16], "Al32": [2.48, 9.98, 6.29], "Al33": [5.62, 10.11, 9.77], "Al34": [0.95, 1.42, 2.79], "Al35": [4.57, 7.96, 0.97], "Al36": [2.71, 10.08, 2.18], "Al37": [9.54, 3.67, 7.27], "Al38": [4.51, 5.61, 7.4], "Al39": [10.14, 9.27, 2.44], "Al40": [4.81, 3.06, 5.75], "Al41": [7.15, 7.49, 9.43], "Al42": [9.93, 0.85, 5.75], "Al43": [10.46, 4.06, 10.46], "Al44": [6.22, 3.58, 8.28], "O45": [9.73, 6.1, 3.99], "O46": [8.01, 3.18, 8.09], "O47": [0.76, 10.31, 5.93], "O48": [9.71, 9.16, 8.56], "O49": [5.12, 10.07, 6.33], "O50": [7.03, 6.0, 4.34], "O51": [5.39, 2.39, 2.24], "O52": [5.5, 8.72, 2.36], "O53": [2.1, 6.56, 4.51], "O54": [1.24, 0.91, 9.28], "O55": [1.8, 3.81, 10.6], "O56": [6.08, 3.57, 4.6], "O57": [1.96, 5.85, 1.54], "O58": [8.75, 4.0, 5.64], "O59": [3.99, 3.88, 0.65], "O60": [2.33, 10.07, 0.54], "O61": [8.89, 0.64, 4.27], "O62": [9.52, 5.29, 1.0], "O63": [4.83, 7.33, 7.3], "O64": [8.72, 0.54, 9.47], "O65": [9.81, 9.76, 0.74], "O66": [3.24, 9.4, 4.8], "O67": [7.5, 0.5, 1.72], "O68": [6.82, 5.84, 10.0], "O69": [4.52, 6.76, 4.11], "O70": [0.61, 4.18, 2.72], "O71": [6.48, 0.24, 8.48], "O72": [6.27, 4.9, 6.99], "O73": [6.35, -0.06, 4.04], "O74": [3.4, 4.04, 3.31], "O75": [10.36, 2.04, 7.15], "O76": [5.26, 6.37, 12.15], "O77": [8.5, 10.51, 6.46], "O78": [2.94, 0.8, 7.09], "O79": [3.82, 1.87, 9.85], "O80": [7.62, 7.09, 2.31], "O81": [2.41, 2.12, 2.14], "O82": [4.13, 1.72, 4.85], "O83": [1.13, 10.33, 2.92], "O84": [2.72, 6.01, 7.96], "O85": [10.08, 7.45, 6.29], "O86": [6.79, 4.61, 1.56], "O87": [3.88, 4.59, 5.97], "O88": [6.04, 8.53, 10.32], "O89": [5.19, 0.34, 0.63], "O90": [4.09, 0.24, 2.92], "O91": [7.08, 8.35, 5.21], "O92": [0.41, 2.14, 4.32], "O93": [2.04, 8.68, 7.39], "O94": [2.98, 8.29, 2.2], "O95": [10.09, 1.34, 1.84], "O96": [8.33, 3.04, 3.17], "O97": [6.45, 2.78, 9.97], "O98": [4.09, 10.17, 8.88], "O99": [7.21, 8.49, 7.98], "O100": [10.36, 4.52, 8.72], "O101": [8.67, 7.4, 10.3], "O102": [3.35, 7.56, -0.3], "O103": [0.7, 4.76, 6.04], "O104": [5.34, 2.32, 7.24], "O105": [2.33, 3.29, 8.04], "O106": [1.25, 7.65, 9.76], "O107": [4.68, 4.48, 8.83], "O108": [9.48, 2.62, 10.47], "O109": [10.73, 7.66, 2.03], "F110": [8.98, 8.91, 3.73]}}, "gap_in_hse06_ev": 5.53, "gap_in_r2scan_ev": 4.41, "levels": [{"charges": "+1/0", "above_valence_edge_in_hse06_ev": 5.74, "below_conduction_edge_in_hse06_ev": -0.21, "above_valence_edge_in_r2scan_ev": 4.79, "notes_on_hse06": ["Here it lies above the conduction edge, so charge 0 is at best metastable.", "Here the spin changes on the atoms beside the F, and hardly on the F itself."]}, {"charges": "0/−1", "above_valence_edge_in_hse06_ev": null, "below_conduction_edge_in_hse06_ev": null, "notes_on_hse06": ["Here there is no value, as our model of point charges can't reliably place the carriers of charge −1."]}, {"charges": "+1/−1", "above_valence_edge_in_hse06_ev": null, "below_conduction_edge_in_hse06_ev": null, "notes_on_hse06": ["Here there is no value, as our model of point charges can't reliably place the carriers of charge −1."]}], "vertical_levels": [{"from_charge": "0", "to_charge": "+1", "above_valence_edge_in_hse06_ev": 3.53, "below_conduction_edge_in_hse06_ev": 1.99}], "states_in_hse06": [{"charge": "+1", "unpaired_electrons": 0, "lowest_of_the_charges_tried_at_fermi_levels": "unknown, as one charge has no reliable energy", "formation_energy_in_hse06_ev": -3.41, "formation_energy_in_r2scan_ev": -2.48, "correction_included_in_hse06_ev": 0.24, "bonds_of_the_added_F": "Al at 1.77, Al at 1.82 Å", "unpaired_electrons_tried_in_either_method": [0], "starts": {"HSE06": 1, "r²SCAN": 11}, "largest_force_ev_per_angstrom": 0.023, "relaxed_positions_of_atoms_that_moved_over_0.15_angstrom": {"Al21": [7.55, 10.24, 5.05], "Al39": [10.29, 9.3, 2.31], "O50": [7.02, 6.1, 4.49], "O61": [8.9, 0.4, 4.26], "O73": [6.26, 0.12, 4.06], "O77": [8.38, 10.74, 6.57], "O91": [7.22, 8.5, 5.2], "F110": [9.22, 8.77, 3.61]}}, {"charge": "0", "unpaired_electrons": 1, "carriers": "on or beside the defect", "lowest_of_the_charges_tried_at_fermi_levels": "unknown, as one charge has no reliable energy", "formation_energy_in_hse06_ev": 2.32, "formation_energy_in_r2scan_ev": 2.31, "bonds_of_the_added_F": "Al at 1.77, Al at 1.92 Å", "atoms_with_most_spin": [{"atom": "Al39", "spin": 0.42, "from_the_added_atom_angstrom": 1.9, "bonds": "O at 1.80, O at 1.84, O at 1.91, F at 1.92 Å"}, {"atom": "Al30", "spin": 0.11, "from_the_added_atom_angstrom": 3.6, "bonds": "O at 1.69, O at 1.77, O at 1.78, O at 1.83 Å"}], "other_minima": [{"uncorrected_energy_over_this_in_hse06_ev": -0.45, "unpaired_electrons": 1, "carriers": "some trapped elsewhere in the film"}], "unpaired_electrons_tried_in_either_method": [1], "starts": {"HSE06": 2, "r²SCAN": 16}, "largest_force_ev_per_angstrom": 0.021, "relaxed_positions_of_atoms_that_moved_over_0.15_angstrom": {"Al1": [6.7, 3.32, 2.86], "Al21": [7.54, 10.23, 5.06], "Al30": [8.59, 1.08, 2.7], "O47": [0.66, 10.19, 5.96], "O49": [5.28, 10.09, 6.29], "O50": [7.02, 6.1, 4.51], "O61": [8.87, 0.44, 4.32], "O65": [9.96, 9.79, 0.6], "O67": [7.33, 0.68, 1.66], "O73": [6.25, 0.11, 4.04], "O77": [8.38, 10.69, 6.59], "O80": [7.68, 7.14, 2.44], "O85": [10.06, 7.29, 6.4], "O91": [7.19, 8.48, 5.2], "O96": [8.35, 2.83, 3.2], "F110": [9.49, 8.59, 4.06]}}, {"charge": "−1", "unpaired_electrons": 0, "carriers": "some trapped elsewhere in the film", "lowest_of_the_charges_tried_at_fermi_levels": "unknown, as one charge has no reliable energy", "bonds_of_the_added_F": "Al at 1.76, Al at 1.98 Å", "shortest_new_or_shortened_unbridged_contacts_between_the_films_cations": ["Al17–Al20 at 2.54 Å"], "trapped_pairs": [{"what": "a pair of electrons", "mainly_on": [{"atom": "Al20", "share": 0.31, "from_the_added_atom_angstrom": 2.6, "bonds": "O at 1.89, O at 1.92, O at 2.03, O at 2.27, Al at 2.54 Å"}, {"atom": "Al17", "share": 0.29, "from_the_added_atom_angstrom": 5.1, "bonds": "O at 1.76, O at 1.82, O at 1.83, Al at 2.54 Å"}]}], "other_minima": [{"uncorrected_energy_over_this_in_hse06_ev": 0.95, "unpaired_electrons": 0, "carriers": "on or beside the defect"}], "unpaired_electrons_tried_in_either_method": [0, 2], "starts": {"HSE06": 3, "r²SCAN": 32}, "largest_force_ev_per_angstrom": 0.027, "relaxed_positions_of_atoms_that_moved_over_0.15_angstrom": {"Al1": [6.58, 3.76, 2.93], "Al5": [0.06, 8.84, 6.75], "Al9": [9.92, 8.33, 10.14], "Al14": [4.07, 5.36, 4.22], "Al15": [5.45, 5.05, 0.36], "Al17": [7.29, 4.67, 5.53], "Al20": [8.24, 6.84, 4.62], "Al24": [0.37, 5.82, 2.17], "Al27": [2.55, 7.6, 8.7], "Al28": [8.04, 6.05, 1.22], "Al39": [10.25, 9.38, 2.35], "Al40": [5.0, 3.07, 5.8], "Al41": [7.02, 7.38, 9.38], "O45": [9.85, 5.77, 4.04], "O48": [9.61, 9.0, 8.54], "O50": [5.74, 5.23, 3.51], "O52": [5.61, 8.72, 2.18], "O56": [6.38, 3.28, 4.75], "O58": [8.86, 3.76, 5.69], "O63": [4.87, 7.24, 7.17], "O68": [6.54, 5.75, 9.54], "O69": [4.58, 7.13, 4.15], "O70": [0.69, 4.03, 2.58], "O72": [6.23, 4.73, 6.94], "O76": [5.33, 6.45, 11.94], "O80": [7.7, 6.88, 2.78], "O85": [9.95, 7.53, 5.93], "O86": [6.94, 4.65, 1.3], "O87": [4.0, 4.6, 5.84], "O93": [1.86, 8.61, 7.34], "O96": [8.35, 3.2, 3.07], "O101": [8.48, 7.32, 10.48], "O102": [3.24, 7.67, -0.35], "O106": [1.12, 7.57, 9.82], "O107": [4.59, 4.37, 8.71], "F110": [9.0, 9.1, 3.56]}}]}